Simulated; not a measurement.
{"formula": "Ru5PdGa6", "space_group": "Immm", "property": "orbital make-up of the electronic states", "method": {"name": "r²SCAN, with Löwdin's projections of the states", "program": "our DFT code", "known_error": "In our tests on 61 crystals, our DFT code and VASP agreed within 0.05 eV on a centre and 1 point on a share nine times in ten, but another choice of orbitals often changes a share by 10 to 60% of itself, and typically moves a centre by 0.1 eV, or by 0.3 for an early metal's d and 0.7 for a metal's p."}, "notes": ["Our DFT code projects the states on free atoms' orbitals, made orthogonal by Löwdin's method, and our own script averages over energy, so counts and shares are approximate.", "A shell's centre is the mean energy of the middle 80% of its filled states, over all its element's atoms, and its marks are the means around their 10% and 90% points. Its count includes its share of the bonds, so a formally empty shell has one too.", "Energies are from the Fermi level, and states are counted down to −12 eV, or −17 for Ga 4s and Ga 4p. A shell may have gaps between its marks, so its centre is a mean and needn't be a level. Weight in a distant band can pull a mark far out, and the centre too.", "Densities of states are of both spins, and are converged to about 5%, except beside narrow peaks and in dips. Those at the Fermi level are averaged over about 0.1 eV, so beside a steep edge they take in its tail.", "The rest of the states lies in shells that aren't named, such as most elements' outer s, or in no orbital, as between the atoms. Most metals' empty p shells aren't projected on, so their neighbours' counts and shares take in part of that weight."], "structure": {"cell": {"a": 4.247, "b": 6.026, "c": 12.739}, "sites": [["Ru", "2a", 0, 0, 0], ["Ru", "4i", 0, 0, 0.3417], ["Ru", "4j", 0.5, 0, 0.1695], ["Pd", "2d", 0.5, 0, 0.5], ["Ga", "4h", 0, 0.2628, 0.5], ["Ga", "8l", 0, 0.2435, 0.1703]], "relaxed_in": "r²SCAN", "starting_structure": "a calculated one from the Alexandria database"}, "values": {"filled_shells": {"Ru 4d": {"electrons_per_atom": 7.5, "centre_eV": -2.02, "lower_mark_eV": -5.0, "upper_mark_eV": -0.4}, "Pd 4d": {"electrons_per_atom": 9.2, "centre_eV": -3.61, "lower_mark_eV": -5.6, "upper_mark_eV": -1.7}, "Ga 4s": {"electrons_per_atom": 0.9, "centre_eV": -7.5, "lower_mark_eV": -9.6, "upper_mark_eV": -4.4}, "Ga 4p": {"electrons_per_atom": 2.0, "centre_eV": -4.05, "lower_mark_eV": -8.1, "upper_mark_eV": -1.2}}, "states_at_the_fermi_level_per_eV_per_atom": 0.45, "mean_states_per_eV_per_atom_in_ranges_from_the_fermi_level": {"−1.5 to 0 eV": 1.08, "−0.3 to 0 eV": 0.88, "0 to 0.3 eV": 0.31, "0 to 1.5 eV": 0.23}, "shares_at_the_fermi_level_percent": {"Ru 4d": 79, "Ga 4p": 12, "Pd 4d": 3, "Ga 4s": 1, "the rest": 4}, "states_at_the_fermi_level_per_eV_per_atom_of_its_element": {"Ru 4d": 0.86, "Pd 4d": 0.17, "Ga 4s": 0.009, "Ga 4p": 0.11}}, "ground_state": {"method": "r²SCAN", "program": "our DFT code", "energy_above_hull_meV_per_atom": 1, "magnetic_order": "none"}, "notes_on_the_results": {"notes": ["Within 1.5 eV of the Fermi level the density of states, per eV and atom and averaged over about 0.1 eV, is highest (1.37) at −1.20 eV. It stays above half of that from −2.58 to −0.08 eV, which reaches beyond those 1.5 eV. Within 1.5 eV of the Fermi level it is lowest (0.16) at +1.10 eV."]}, "run_times": {"this_property": ["Our DFT code, r²SCAN single point with density of states (12 atoms, 9×9×9 k-mesh, 16×16×16 k-mesh for the density of states): 64 s on 16 vCPUs (AMD EPYC)."]}}